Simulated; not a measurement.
{"material": "P2₁/c Pt₅Se₄(001) on Fm-3m CoSi₂(110)", "family": "joints between two conductors", "design": {"substrate": "CoSi2", "film": "Pt5Se4", "fit": 1}, "method": "One abrupt interface between two stoichiometric slabs in vacuum, at 0 K, with the film strained to the substrate. Indices are on the axes of each space group's standard setting. Each crystal was relaxed beforehand in r²SCAN+rVV10 in VASP. The learned potential PET-MAD ranked its faces and endings, and with D3 chose the arrangement, and but for magnetic metals and some other magnets set the film's thinning and inner displacements and each slab's far face, which DFT holds as they are. r²SCAN+rVV10 in our DFT code (PAW, 480 eV, dipole correction) relaxed up to 6 Å on each side of the interface, and the same atoms of each slab alone, for up to three pairs of endings. The values are those of the pair with the highest work of separation less the cost of its two cuts, which is the potential's less what the bare slabs gain in DFT.", "check_against_measurements": {"summary": "The works were compared with published values for 30 pairs. The 6 pairs of solid elements, whose values rest on estimated surface energies, were 0.27 J/m² off (root mean square), but the 24 of a metal on a carbide, nitride or boride, mostly measured as liquid drops and then raised by 28% (the median by which the solid metals' calculated surface energies exceed their liquids' measured surface tensions), were 1.3 J/m² too high on average, and their differences hardly beat predicting none (1.15 against 1.26 J/m²). The work functions of 41 faces, nearly all of elements, were 0.31 eV off, and 0.11 eV too low on average. Works between other compounds, and the distance, are unchecked. About a fifth of the library was added after this comparison: most of its magnets, ordered alloys and semimetals, every crystal of over 24 atoms, and those with Pr, Nd or a noble gas.", "properties": {"work of separation": {"bar": "missed, with an error in a change of 1.18 J/m², against a bar of 0.45 and 1.44 for predicting no change", "least_change_taken_as_resolved": "1.45 J/m²"}, "contact potential": {"bar": "missed, with an error in a change of 0.41 eV, against a bar of 0.30 and 0.82 for predicting no change", "least_change_taken_as_resolved": "0.45 eV"}}}, "warnings": ["Nothing tests how far the two crystals would react in time, or whether this interface could be grown. Other faces, endings or oxygen contents can give very different values."], "substrate": {"formula": "CoSi2", "space_group": "Fm-3m", "lattice_lengths_A": [5.308, 5.308, 5.308], "face": "(110)", "cells_in_the_ending": 1, "outer_planes_before_relaxing": "CoSi₂, CoSi₂ at 1.9 Å", "on_the_relaxed_bare_face": "each element's outermost atom lies at a depth of 0.0 Å for Co and 0.1 Å for Si", "bare_work_function_eV": 5.01}, "film": {"formula": "Pt5Se4", "space_group": "P2_1/c", "lattice_lengths_A": [6.603, 4.636, 11.174], "face": "(001)", "cells_in_the_ending": 1, "outer_planes_before_relaxing": "Pt, Se₂ at 0.3 Å, Pt₃ at 1.9 Å", "on_the_relaxed_bare_face": "each element's outermost atom lies at a depth of 0.0 Å for Pt and 0.1 Å for Se", "note": "The lattice lengths are the unstrained crystal's, and the bare levels the strained film's.", "bare_work_function_eV": 5.29}, "fit": "2 cells of Pt₅Se₄(001) on 3 of CoSi₂(110), with [100] along [1-1-2], in 59.8 Å² and 117 atoms; the film is strained by −0.9% and −1.5% in the plane and +1.4% along its normal", "values": {"work_of_separation_J_per_m2": 2.14, "shortest_distance_across_A": 2.34, "contact_potential_eV": 0.28}, "standard_errors": {}, "definitions": {"work_of_separation_J_per_m2": "The energy to part the interface into two relaxed slabs, with the film still strained.", "shortest_distance_across_A": "The shortest distance between an atom of the substrate and one of the film.", "contact_potential_eV": "The film's work function less the substrate's, on the bare faces that join."}, "search": ["the learned potential PET-MAD, with D3's dispersion, relaxed 32 placings, and has a work of separation of 2.29 J/m² for this one", "CoSi₂ ends, before relaxing and in one cell of its face, in CoSi₂, CoSi₂ at 1.9 Å", "Pt₅Se₄ ends, before relaxing and in one cell of its face, in Pt, Se₂ at 0.3 Å, Pt₃ at 1.9 Å"], "other_endings": [], "bonding": "shortest distance across 2.34 Å (Se–Co, the film's atom first); contacts within 1.17 times their covalent radii and 0.7 Å of both atoms' shortest: Se–Co 6.7 per nm² at 2.34–2.45 Å, Pt–Si 6.7 per nm² at 2.49–2.54 Å, Pt–Co 3.3 per nm² at 2.55 Å", "structure": {"cell_A": [[3.753, 5.308, 0.0], [-7.507, 5.308, 0.0], [0.0, 0.0, 40.96]], "symbols": "Co Si Si Co Si Si Co Si Si Co Si Si Co Si Si Co Si Si Co Si Si Co Si Si Co Si Si Co Si Si Co Si Si Co Si Si Co Si Si Co Si Si Co Si Si Co Si Si Co Si Si Co Si Si Co Si Si Co Si Si Co Si Si Pt Se Se Pt Pt Pt Se Se Pt Pt Se Se Pt Pt Pt Se Se Pt Pt Se Se Pt Pt Pt Se Se Pt Pt Se Se Pt Pt Pt Se Se Pt Pt Se Se Pt Pt Pt Se Se Pt Pt Se Se Pt Pt Pt Se Se Pt", "substrate_atoms": 63, "positions_from_the_learned_potential_A": [[-3.76, 5.31, 6.61], [-1.88, 6.59, 6.68], [-5.63, 4.03, 6.68], [-1.88, 7.96, 8.48], [-3.75, 9.3, 8.45], [-3.75, 6.63, 8.45], [-3.76, 5.31, 10.32], [-1.88, 6.63, 10.35], [-5.63, 3.99, 10.36], [-1.88, 7.96, 12.21], [-3.75, 9.29, 12.21], [-3.75, 6.63, 12.21], [-3.76, 5.3, 14.13], [-1.88, 6.65, 14.1], [-1.87, 9.27, 14.1], [-1.88, 7.95, 16.1], [-3.71, 9.39, 15.94], [-3.7, 6.59, 16.0], [-3.75, 5.28, 18.07], [-1.71, 6.53, 17.86], [-2.04, 9.37, 17.86], [3.75, 5.31, 6.61], [-5.63, 6.59, 6.68], [1.87, 4.03, 6.68], [1.88, 2.66, 8.48], [-0.0, 3.99, 8.45], [0.0, 1.32, 8.45], [3.75, 5.31, 10.32], [-5.63, 6.63, 10.35], [1.88, 3.99, 10.36], [1.88, 2.65, 12.21], [-0.0, 3.98, 12.21], [-0.0, 1.33, 12.21], [-7.48, 5.32, 14.06], [-5.61, 6.65, 14.06], [1.89, 4.0, 14.04], [-5.53, 8.0, 15.94], [-0.0, 3.9, 15.84], [0.01, 1.39, 15.87], [-0.02, 0.32, 17.8], [-5.57, 6.61, 17.62], [2.09, 4.0, 17.81], [-0.0, 5.31, 6.61], [1.87, 6.59, 6.68], [-1.88, 4.03, 6.68], [-1.88, 2.66, 8.48], [-3.75, 3.99, 8.45], [0.0, 6.63, 8.45], [-0.0, 5.31, 10.32], [1.88, 6.63, 10.35], [-1.88, 3.99, 10.36], [-1.88, 2.65, 12.21], [-3.75, 3.98, 12.21], [0.0, 6.63, 12.21], [-0.02, 5.3, 14.06], [1.87, 6.61, 14.04], [-1.9, 3.97, 14.06], [-1.97, 2.61, 15.91], [-3.81, 4.0, 15.99], [-0.03, 6.54, 15.93], [0.04, 5.0, 17.75], [1.67, 6.64, 17.81], [-1.92, 3.98, 17.61], [2.48, 4.77, 34.35], [-1.29, 1.86, 34.34], [-1.26, 5.01, 34.25], [0.65, 7.41, 32.64], [0.54, 4.77, 32.6], [0.61, 2.13, 32.67], [2.49, 4.53, 31.07], [-1.26, 2.39, 31.07], [-1.3, 4.78, 30.74], [2.46, 6.11, 29.03], [0.97, 1.62, 28.72], [0.21, 5.31, 28.66], [-1.91, 2.56, 27.14], [-4.4, 9.65, 27.12], [0.61, 3.47, 27.09], [2.25, 6.03, 25.58], [-2.27, 4.42, 25.51], [-0.01, 5.23, 25.2], [-0.01, 1.23, 23.51], [-0.04, 3.63, 23.17], [-0.03, 6.81, 23.12], [-1.92, 3.92, 21.61], [1.84, 6.58, 21.61], [1.87, 3.94, 21.57], [-0.03, 1.03, 20.06], [-0.01, 4.21, 19.95], [-0.03, 6.68, 19.66], [-1.28, 7.42, 34.35], [-5.04, 4.51, 34.34], [-5.02, 7.66, 34.25], [-3.1, 10.07, 32.64], [-3.21, 7.43, 32.6], [-3.14, 4.78, 32.67], [-1.26, 7.19, 31.07], [-5.01, 5.04, 31.07], [-5.05, 7.43, 30.74], [-1.29, 8.77, 29.03], [-2.78, 4.27, 28.72], [-3.54, 7.96, 28.66], [-5.66, 5.22, 27.14], [-0.65, 7.0, 27.12], [-3.14, 6.13, 27.09], [-1.51, 8.69, 25.58], [-6.02, 7.07, 25.51], [-3.76, 7.89, 25.2], [-3.77, 3.89, 23.52], [-3.78, 6.29, 23.19], [-3.78, 9.45, 23.12], [-5.65, 6.56, 21.62], [-1.89, 9.23, 21.61], [-1.9, 6.6, 21.58], [-3.78, 3.76, 20.0], [-3.77, 6.81, 19.91], [-3.76, 9.2, 19.65]], "relaxed_positions_A": [[-3.76, 5.31, 6.61], [-1.88, 6.59, 6.68], [-5.63, 4.03, 6.68], [-1.88, 7.96, 8.48], [-3.75, 9.3, 8.45], [-3.75, 6.63, 8.45], [-3.76, 5.31, 10.32], [-1.88, 6.63, 10.35], [-5.63, 3.99, 10.36], [-1.88, 7.96, 12.21], [-3.75, 9.29, 12.21], [-3.75, 6.63, 12.21], [-3.76, 5.31, 14.12], [-1.88, 6.66, 14.12], [-1.87, 9.26, 14.12], [-1.88, 7.96, 16.12], [-3.72, 9.4, 15.96], [-3.7, 6.58, 16.01], [-3.75, 5.28, 18.13], [-1.72, 6.54, 17.88], [-2.05, 9.36, 17.89], [3.75, 5.31, 6.61], [-5.63, 6.59, 6.68], [1.87, 4.03, 6.68], [1.88, 2.66, 8.48], [-0.0, 3.99, 8.45], [0.0, 1.32, 8.45], [3.75, 5.31, 10.32], [-5.63, 6.63, 10.35], [1.88, 3.99, 10.36], [1.88, 2.65, 12.21], [0.0, 3.98, 12.21], [0.0, 1.33, 12.21], [-7.48, 5.32, 14.07], [-5.61, 6.66, 14.08], [1.9, 3.99, 14.07], [-5.54, 7.99, 15.99], [0.0, 3.93, 15.87], [-0.01, 1.38, 15.89], [-0.02, 0.33, 17.85], [-5.55, 6.58, 17.64], [2.08, 4.03, 17.82], [-0.0, 5.31, 6.61], [1.87, 6.59, 6.68], [-1.88, 4.03, 6.68], [-1.88, 2.66, 8.48], [-3.75, 3.99, 8.45], [0.0, 6.63, 8.45], [-0.0, 5.31, 10.32], [1.88, 6.63, 10.35], [-1.88, 3.99, 10.36], [-1.88, 2.65, 12.21], [-3.75, 3.98, 12.21], [0.0, 6.63, 12.21], [-0.02, 5.29, 14.06], [1.86, 6.62, 14.06], [-1.9, 3.97, 14.07], [-1.95, 2.63, 15.94], [-3.81, 4.01, 16.02], [-0.02, 6.53, 15.95], [0.02, 5.01, 17.79], [1.67, 6.64, 17.83], [-1.94, 3.99, 17.64], [2.47, 4.79, 34.41], [-1.29, 1.88, 34.4], [-1.27, 5.03, 34.31], [0.65, 7.43, 32.71], [0.54, 4.8, 32.66], [0.61, 2.15, 32.73], [2.48, 4.55, 31.14], [-1.27, 2.41, 31.14], [-1.3, 4.8, 30.8], [2.46, 6.13, 29.1], [0.97, 1.64, 28.78], [0.2, 5.33, 28.72], [-1.92, 2.58, 27.2], [-4.41, 9.67, 27.18], [0.6, 3.49, 27.15], [2.24, 6.06, 25.64], [-2.28, 4.44, 25.58], [-0.01, 5.25, 25.26], [-0.01, 1.26, 23.55], [-0.03, 3.66, 23.22], [-0.02, 6.83, 23.19], [-1.91, 3.93, 21.64], [1.84, 6.59, 21.66], [1.88, 3.95, 21.62], [-0.05, 1.01, 20.11], [0.0, 4.24, 20.0], [-0.03, 6.7, 19.71], [-1.29, 7.44, 34.41], [-5.05, 4.53, 34.4], [-5.02, 7.68, 34.31], [-3.11, 10.09, 32.71], [-3.22, 7.45, 32.66], [-3.15, 4.8, 32.73], [-1.27, 7.21, 31.14], [-5.02, 5.06, 31.14], [-5.06, 7.46, 30.8], [-1.3, 8.79, 29.1], [-2.79, 4.29, 28.78], [-3.55, 7.98, 28.72], [-5.67, 5.24, 27.2], [-0.65, 7.02, 27.18], [-3.15, 6.15, 27.15], [-1.52, 8.71, 25.64], [-6.03, 7.09, 25.58], [-3.77, 7.91, 25.26], [-3.75, 3.91, 23.56], [-3.77, 6.32, 23.25], [-3.78, 9.48, 23.2], [-5.65, 6.56, 21.65], [-1.91, 9.24, 21.67], [-1.88, 6.61, 21.64], [-3.81, 3.77, 20.06], [-3.76, 6.81, 19.97], [-3.77, 9.19, 19.71]], "largest_force_eV_per_A": 0.012}, "run_times": ["structure search with the learned potential PET-MAD and D3 (117 atoms): 251 s on 16 vCPUs (AMD EPYC).", "r²SCAN+rVV10 relaxation of a slab in our DFT code, 3 runs (54 to 117 atoms): 41 to 334 s each on 16 vCPUs (AMD EPYC, Intel Xeon).", "r²SCAN+rVV10 single point of a slab in our DFT code, 3 runs (54 to 117 atoms): 49 to 384 s each on 16 vCPUs (AMD EPYC)."]}